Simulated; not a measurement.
{"formula": "Ba3Y(BO3)3", "space_group": "R-3", "property": "Seebeck coefficient against doping and temperature", "of": {"carriers": "holes"}, "method": {"name": "Boltzmann equation at a constant relaxation time, on HSE06's bands with spin–orbit coupling, as our own script fitted them to its levels and r²SCAN's", "program": "The DFT code and BoltzTraP2 26.3.1", "known_error": "In our only tests with gaps over 1 eV in r²SCAN, on three oxides and TiCoSb, whose gaps reach 2.2 eV, it fell short of all 14 measured coefficients, typically by a third."}, "notes": ["BoltzTraP2 interpolated the bands from 79 k-points that symmetry leaves distinct, and misses further points near the edges by about 2 meV.", "Each mass is that of one parabolic band with as many holes and the same conductivity or Seebeck coefficient.", "The values without an axis are for grains of all orientations side by side.", "While one sign of carrier conducts, the coefficient depends on how the relaxation time changes with energy, and not on its length. The second set of values has scattering in proportion to the density of states, which in doped crystals missed measurements by more, nearly always falling short, and sometimes had the wrong sign.", "Doping only moves the Fermi level in the static crystal's bands, which is crude at 10²¹ per cm³. Phonon drag and polarons are left out, and whether the crystal can be so doped or so heated isn't calculated.", "The remaining notes are on the crystal's structure and ground state.", "The gap in r²SCAN is typically 20 to 30% too narrow, by our tests."], "caution": "Some of these results are doubtful; see the notes after them.", "values": {"net_doping_per_cm3": [1e+18, 1e+19, 1e+20, 1e+21], "seebeck_coefficient_microvolt_per_K": {"300 K": [760, 562, 363, 164], "600 K": [796, 597, 398, 196], "900 K": [816, 618, 419, 218]}, "seebeck_coefficient_with_scattering_by_density_of_states_microvolt_per_K": {"300 K": [731, 533, 339, 164], "600 K": [789, 591, 392, 192], "900 K": [808, 610, 411, 210]}, "seebeck_coefficient_by_axis_microvolt_per_K": {"a": {"300 K": [758, 559, 361, 164], "600 K": [796, 598, 399, 198], "900 K": [817, 619, 420, 219]}, "c": {"300 K": [764, 565, 367, 165], "600 K": [794, 595, 396, 193], "900 K": [814, 615, 417, 215]}}, "conductivity_over_relaxation_time_1e18_per_ohm_m_s": {"300 K": [0.0043, 0.043, 0.42, 4.0], "600 K": [0.0031, 0.031, 0.31, 2.9], "900 K": [0.0023, 0.023, 0.23, 2.1]}, "conductivity_over_relaxation_time_by_axis_1e18_per_ohm_m_s": {"a": {"300 K": [0.004, 0.04, 0.39, 3.6], "600 K": [0.0029, 0.029, 0.29, 2.7], "900 K": [0.0021, 0.021, 0.21, 2.0]}, "c": {"300 K": [0.0049, 0.049, 0.48, 4.6], "600 K": [0.0036, 0.036, 0.36, 3.3], "900 K": [0.0026, 0.026, 0.26, 2.4]}}, "fermi_level_below_the_valence_band_top_eV": {"300 K": [-0.17, -0.11, -0.05, 0.02], "600 K": [-0.39, -0.27, -0.15, -0.02], "900 K": [-0.62, -0.45, -0.27, -0.08]}, "conductivity_mass_in_electron_masses": {"300 K": [6.6, 6.6, 6.6, 7.1], "600 K": [9.0, 9.0, 9.0, 9.7], "900 K": [12, 12, 12, 13]}, "seebeck_mass_in_electron_masses": {"300 K": [7.9, 7.9, 7.8, 7.0], "600 K": [5.2, 5.2, 5.1, 4.6], "900 K": [4.0, 4.0, 4.0, 3.7]}, "highest_power_factor_over_relaxation_time_1e10_W_per_m_K2_s": {"300 K": 11, "600 K": 11, "900 K": 10}, "doping_at_that_power_factor_per_cm3": {"300 K": 8e+20, "600 K": 1e+21, "900 K": 1e+21}, "seebeck_coefficient_at_that_power_factor_microvolt_per_K": {"300 K": 185, "600 K": 196, "900 K": 218}, "gap_of_these_bands_eV": 6.45}, "structure": {"cell": {"a": 12.906, "c": 9.58}, "sites": [["Ba", "18f", 0.04, 0.4687, 0.3088], ["Y", "3a", 0, 0, 0], ["Y", "3b", 0, 0, 0.5], ["B", "18f", 0.0573, 0.1936, 0.2357], ["O", "18f", 0.0081, 0.2595, 0.1882], ["O", "18f", 0.0396, 0.8825, 0.1455], ["O", "18f", 0.0524, 0.1662, 0.3766]], "relaxed_in": "r²SCAN", "starting_structure": "a calculated one from the Materials Cloud three-dimensional crystals database, as copied in the data set Massive Atomic Diversity"}, "ground_state": {"method": "r²SCAN", "program": "dft", "energy_above_hull_meV_per_atom": 6, "magnetic_order": "none"}, "notes_on_the_results": {"notes": ["The holes are so heavy that they may hop rather than move in bands, which the calculation assumes.", "The bands are r²SCAN's, corrected by a fit to HSE06's own levels at 46 k-points. Near the edges the fit misses a point that is left out of it by about 10 meV, on average.", "The bands have a gap of 6.45 eV, against a gap of 5.39 eV in r²SCAN with spin–orbit coupling.", "Within 0.3 eV of their top, the valence bands have maxima at the zone-boundary point k = (0, 1, 0.5) (one valley), at the zone-boundary point k = (0, 1, 0.5) (one valley, 0.04 eV lower), at Γ (one valley, 0.05 eV lower), at a point near k = (0, 0, 0.37) (2 valleys, 0.18 eV lower) and further off at other points. Here k is in the reciprocal axes of the conventional cell. Valleys with a barrier of under 15 meV between them count as one.", "The highest power factor is sought among the dopings of 10¹⁷ to 10²¹ per cm³ that give the coefficient the carriers' own sign, and leave the Fermi level within 0.5 eV of the gap. At 600 and 900 K it is still rising at one of those limits.", "The remaining notes are on the crystal's structure and ground state.", "The crystal lies 6 meV per atom above another structure of this formula, one from the Materials Project in space group P6_3cm."]}, "run_times": {"this_property": ["r²SCAN+SOC single point with band energies, 5 runs (32 atoms, 3×3×3 k-mesh): from 16 s (bands at 4 k-points) to 63 s (bands at 46 k-points) on 16 vCPUs (AMD EPYC), summing to 3.3 min.", "Gaussian-process model of a hybrid's correction to the bands, 4 runs: 2 s each on 4 vCPUs (AMD EPYC), summing to 8 s.", "HSE06+SOC single point with band energies, 6 runs (32 atoms, 2×2×2 k-mesh, light settings): from 93 s (bands at 6 k-points) to 2.5 min (bands at 9 k-points) on 32 vCPUs (AMD EPYC), summing to 11 min.", "BoltzTraP2, band interpolation and Boltzmann transport (32 atoms, 27 bands, 79 irreducible k-points): 7 s on 4 vCPUs (AMD EPYC).", "BoltzTraP2, band interpolation and search for valleys (32 atoms, 27 bands, 79 irreducible k-points): 2 s on 4 vCPUs (AMD EPYC).", "Together these used 6.9 vCPU-hours."]}}